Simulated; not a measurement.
{"formula": "YAg3Sc2S6", "space_group": "C2/m", "property": "effective masses", "method": {"name": "r²SCAN without spin–orbit coupling or phonons, as the bare bands' conductivity masses, averaged over each edge's carriers at 300 K", "program": "The DFT code and BoltzTraP2 26.3.1", "known_error": "In our tests against HSE06 with spin–orbit coupling, r²SCAN's mean masses were 8% off for the electrons of 12 semiconductors and 13% off for the holes of nine, which were mostly too light."}, "notes": ["A carrier's mass is the harmonic mean over directions.", "The distance to the next band is the least at one k-point, among the states within 0.1 eV of the edge.", "Coordinates of k are in the reciprocal axes of the conventional cell.", "The remaining notes are on the crystal's structure and ground state.", "r²SCAN puts Cu's and Ag's filled d levels too high, so such a compound's gap is typically 0.6 to 1.1 eV too narrow, and can close."], "values": {"electron_mass_mₑ": 1.6, "electron_masses_by_direction_mₑ": {"at 23° from [101]": 0.95, "along b": 1.6, "at 6° from [10−1]": 4.9}, "electron_density_of_states_mass_mₑ": 3.7, "effective_density_of_conduction_states_at_300_K_per_cm3": 1.8e+20, "conduction_bottom_at": "zone-boundary point k = (0.5, 0.5, 0)", "distance_to_the_next_conduction_band_eV": 0.03, "hole_mass_mₑ": 0.95, "hole_masses_by_direction_mₑ": {"at 12° from c": 0.48, "along b": 1.2, "at 12° from the normal to the bc plane": 4.0}, "hole_density_of_states_mass_mₑ": 1.6, "effective_density_of_valence_states_at_300_K_per_cm3": 5.1e+19, "valence_top_at": "zone-boundary point k = (1, 0, −0.5)", "distance_to_the_next_valence_band_eV": 0.26}, "structure": {"cell": {"a": 15.449, "b": 3.847, "c": 9.164, "beta": 107.83}, "sites": [["Ag", "2a", 0, 0, 0], ["Ag", "4i", 0.3257, 0, 0.5852], ["Y", "2c", 0, 0, 0.5], ["Sc", "4i", 0.3317, 0, 0.1579], ["S", "4i", 0.1603, 0, 0.0236], ["S", "4i", 0.1827, 0, 0.652], ["S", "4i", 0.4934, 0, 0.7072]], "relaxed_in": "r²SCAN", "starting_structure": "a calculated one from the Alexandria database"}, "ground_state": {"method": "r²SCAN", "program": "dft", "energy_above_hull_meV_per_atom": 31, "magnetic_order": "none"}, "run_times": {"this_property": ["r²SCAN single point with band energies, 6 runs (12 atoms, 36 k-points): from 8 s (bands at 78 k-points) to 30 s (bands at 261 k-points) on 16 vCPUs, summing to 98 s.", "r²SCAN single point with band energies (12 atoms, 36 k-points, bands at 1 k-point): 9 s on 4 vCPUs (AMD EPYC).", "BoltzTraP2, band interpolation and Boltzmann transport (12 atoms, 5 bands, 648 irreducible k-points): 32 s on 4 vCPUs (AMD EPYC).", "Together these used 29 vCPU-minutes."]}}